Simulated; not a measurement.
{"formula": "MnGa2Br4Cl4", "space_group": "C2/m", "property": "Bader charges", "method": {"name": "r²SCAN+U+rVV10 (U = 1.7 eV on Mn), with Bader's analysis of the density", "program": "our DFT code", "known_error": "In our tests on over 100 crystals, our DFT code's and VASP's mean charges of an element differed by 0.01 e in the median, and by about 0.3 e at most, in perchlorates, where our DFT code's match a calculation with all the electrons."}, "notes": ["Sites are numbered by element in the order of the structure's list, and are given only where an element's atoms differ by 0.05 e or more.", "A Bader charge is not an oxidation state: in a salt it's usually smaller, and in an alloy it also counts how the atoms share the space.", "Our own script averages the atoms' charges, and gives any maximum of the density on a bond between two like atoms of a non-metal or metalloid to those atoms.", "The remaining notes are on the crystal's structure and ground state.", "In our tests on five chlorides and bromides, the gap in r²SCAN with a U was up to 1.5 eV too narrow.", "r²SCAN+U+rVV10 can choose the wrong magnetic order, or give one to a crystal that really has none."], "caution": "The crystal's structure or ground state is in some doubt; see the notes after the results.", "structure": {"cell": {"a": 12.551, "b": 8.176, "c": 6.169, "beta": 92.69}, "sites": [["Mn", "2a", 0, 0, 0], ["Ga", "4i", 0.1858, 0, 0.6313], ["Br", "4i", 0.1841, 0, 0.2517], ["Br", "4i", 0.3595, 0, 0.755], ["Cl", "8j", 0.0889, 0.205, 0.7566]], "relaxed_in": "r²SCAN+U+rVV10 (U = 1.7 eV on Mn)", "starting_structure": "a calculated one from the Open Quantum Materials Database"}, "values": {"mean_charges_e": {"Mn": 1.43, "Ga": 1.51, "Br": -0.5, "Cl": -0.61}, "charges_of_unlike_sites_e": {"Br1": -0.53, "Br2": -0.47}, "mean_basin_volumes_Å3": {"Mn": 11.8, "Ga": 11.8, "Br": 38.5, "Cl": 31.0}}, "ground_state": {"method": "r²SCAN+U+rVV10", "program": "our DFT code", "energy_above_hull_meV_per_atom": 7, "magnetic_order": "antiferromagnetic"}, "notes_on_the_results": {"notes": ["The remaining notes are on the crystal's structure and ground state.", "The crystal's relaxation moved far from the starting structure."]}, "run_times": {"this_property": ["Our DFT code, r²SCAN+U+rVV10 single point with Bader charges (22 atoms, 72 k-points, spin-polarised): 96 s on 16 vCPUs (Intel Xeon)."]}}